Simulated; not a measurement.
{"formula": "Li3NpSe4", "space_group": "P2/c", "property": "effective masses", "method": {"name": "r²SCAN without spin–orbit coupling or phonons, as the bare bands' conductivity masses, averaged over each edge's carriers at 300 K", "program": "The DFT code and BoltzTraP2 26.3.1", "known_error": "We have no test on magnets or on f bands, whose masses depend strongly on the functional."}, "notes": ["A carrier's mass is the harmonic mean over directions.", "The distance to the next band is the least at one k-point, among the states within 0.1 eV of the edge.", "The moments are held in their order, which a real crystal may have lost at 300 K. Another order, even of nearly the same energy, can halve or double a heavy mass.", "In reality an actinide's 5f bands are much changed by spin–orbit coupling and by correlation, which are left out, so the figures for any edge that is made of them are only a rough guide.", "The remaining notes are on the crystal's structure and ground state.", "A partly filled 5f shell has several states in r²SCAN, and a calculation can end in one that is up to 0.1 eV per atom above the lowest, with another gap and another ranking of the magnetic orders.", "The ground state's moments on neptunium are the spins alone, without the orbital moments that spin–orbit coupling brings. The real moments on neptunium, and their order, may be quite different, or they may vanish.", "r²SCAN puts the filled 5f levels of neptunium too high and the empty ones too low, so the real gap may be much wider than r²SCAN's.", "r²SCAN can choose the wrong magnetic order, or give one to a crystal that really has none."], "caution": "The crystal's structure or ground state is in some doubt; see the notes after the results.", "values": {"electron_mass_mₑ": 2.9, "electron_masses_by_direction_mₑ": {"along c": 1.4, "along b": 3.7, "normal to the bc plane": 28}, "electron_density_of_states_mass_mₑ": 5.5, "effective_density_of_conduction_states_at_300_K_per_cm3": 3.3e+20, "distance_to_the_next_conduction_band_of_its_spin_eV": 0.0, "hole_mass_mₑ": 2.2, "hole_masses_by_direction_mₑ": {"along b": 1.4, "at 3° from c": 1.8, "at 3° from the normal to the bc plane": 14}, "hole_density_of_states_mass_mₑ": 3.0, "effective_density_of_valence_states_at_300_K_per_cm3": 1.3e+20, "distance_to_the_next_valence_band_of_its_spin_eV": 0.03}, "structure": {"cell": {"a": 6.788, "b": 7.928, "c": 6.901, "beta": 110.11}, "sites": [["Li", "2e", 0, 0.1085, 0.25], ["Li", "2e", 0, 0.639, 0.25], ["Li", "2f", 0.5, 0.8829, 0.25], ["Np", "2f", 0.5, 0.3585, 0.25], ["Se", "4g", 0.2453, 0.1263, 0.0101], ["Se", "4g", 0.2599, 0.3846, 0.5002]], "relaxed_in": "r²SCAN", "starting_structure": "a calculated one from the Alexandria database"}, "ground_state": {"method": "r²SCAN", "program": "dft", "energy_above_hull_meV_per_atom": 59, "magnetic_order": "antiferromagnetic"}, "notes_on_the_results": {"notes": ["The magnetic cell is twice as large as the crystal's primitive cell. That folds the bands, so the next band can be the same one, brought from another wavevector.", "The remaining notes are on the crystal's structure and ground state.", "The ground state's band edges weren't searched for again with spin–orbit coupling, so its gap with that may be too wide."]}, "run_times": {"this_property": ["r²SCAN single point with band energies, 7 runs (32 atoms, 72 k-points, spin-polarised): from 1.8 min (bands at 1 k-point) to 10 min (bands at 244 k-points) on 16 vCPUs (Intel Xeon), summing to 43 min.", "BoltzTraP2, band interpolation and Boltzmann transport (32 atoms, 24 bands, 578 irreducible k-points): 26 s on 4 vCPUs (AMD EPYC).", "Together these used 12 vCPU-hours."]}}